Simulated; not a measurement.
{"formula": "Cs2RbScBr6", "space_group": "Pmmn", "property": "orbital make-up of the electronic states", "method": {"name": "r²SCAN+rVV10, with Löwdin's projections of the states", "program": "our DFT code", "known_error": "In our tests on 61 crystals, our DFT code and VASP agreed within 0.05 eV on a centre and 1 point on a share nine times in ten, but another choice of orbitals often changes a share by 10 to 60% of itself, and typically moves a centre by 0.1 eV, or by 0.3 for an early metal's d and 0.7 for a metal's p."}, "notes": ["Our DFT code projects the states on free atoms' orbitals, made orthogonal by Löwdin's method, and our own script averages over energy, so counts and shares are approximate.", "A shell's centre is the mean energy of the middle 80% of its filled states, over all its element's atoms, and its marks are the means around their 10% and 90% points. Its count includes its share of the bonds, so a formally empty shell has one too.", "Energies are from the valence-band top, and states are counted down to −17 eV. A shell may have gaps between its marks, so its centre is a mean and needn't be a level. Weight in a distant band can pull a mark far out, and the centre too.", "The shares of the highest filled and the lowest empty state are means over any states that are degenerate with them. Those within 0.3 eV can differ, since a flatter band nearby can outweigh that state.", "The rest of the states lies in shells that aren't named, such as most elements' outer s, or in no orbital, as between the atoms. Most metals' empty p shells aren't projected on, so their neighbours' counts and shares take in part of that weight.", "The empty d shell of Cs isn't projected on, so the other atoms' shares take in part of that weight.", "The d shell of Sc is wide enough to take in part of the neighbours' states, so its weight in the filled states can be too high.", "These states are calculated without spin–orbit coupling, which would split Br 4p, Cs 5p and Rb 4p.", "The remaining notes are on the crystal's structure and ground state.", "The gap of a halide in r²SCAN+rVV10 is typically 25 to 35% too narrow, by our tests."], "values": {"filled_shells": {"Cs 5p": {"electrons_per_atom": 6.0, "centre_eV": -6.73, "lower_mark_eV": -6.8, "upper_mark_eV": -6.7}, "Rb 4p": {"electrons_per_atom": 6.0, "centre_eV": -9.13, "lower_mark_eV": -9.2, "upper_mark_eV": -9.1}, "Sc 3d": {"electrons_per_atom": 1.5, "centre_eV": null, "lower_mark_eV": null, "upper_mark_eV": -1.5}, "Br 4p": {"electrons_per_atom": 5.6, "centre_eV": -1.1, "lower_mark_eV": -2.1, "upper_mark_eV": -0.2}}, "shares_within_0.3_eV_of_the_valence_band_top_percent": {"Br 4p": 99, "the rest": 1}, "shares_within_0.3_eV_of_the_conduction_band_bottom_percent": {"Sc 3d": 86, "Br 4p": 9, "the rest": 5}, "shares_of_the_highest_filled_state_percent": {"Br 4p": 99}, "shares_of_the_lowest_empty_state_percent": {"Sc 3d": 86, "Br 4p": 5, "the rest": 9}}, "structure": {"origin_choice": 2, "cell": {"a": 7.83, "b": 11.563, "c": 8.797}, "sites": [["Cs", "4e", 0.25, 0.0215, 0.2035], ["Rb", "2a", 0.25, 0.25, 0.7043], ["Sc", "2b", 0.25, 0.75, 0.7894], ["Br", "4e", 0.25, 0.5217, 0.7907], ["Br", "4f", 0.5085, 0.25, 0.4179], ["Br", "4f", 0.5151, 0.25, 0.9926]], "relaxed_in": "r²SCAN+rVV10", "starting_structure": "a calculated one from the Alexandria database"}, "ground_state": {"method": "r²SCAN+rVV10", "program": "our DFT code", "energy_above_hull_meV_per_atom": 34, "magnetic_order": "none"}, "notes_on_the_results": {"notes": ["Part of Sc 3d lies far down, among the s bands, which pull its lower mark down to −8.6 eV, and can pull its centre too, which comes out at −1.87 eV, so neither is given as a value.", "The highest energy at which Cs 5p holds most of the states is −6.66 eV, and the next band begins 3.70 eV above that. The highest energy at which Rb 4p holds most of the states is −9.06 eV, and the next band begins 2.25 eV above that."]}, "run_times": {"this_property": ["Our DFT code, r²SCAN+rVV10 single point with density of states (20 atoms, 36 k-points, 245-point k-mesh for the density of states): 82 s on 16 vCPUs (Intel Xeon)."]}}